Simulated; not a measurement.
{"material": "ZrO2 with Er on 6.25% of the cation sites and compensating vacancies on 1.56% of the O sites, as a (001) film at +2% biaxial strain", "wanted": "its permittivity, stiffness and piezoelectric constants", "series": ["ZrO2 with 2 X on cation sites and 1 anion vacancy, in a cell of 32 formula units, as a (001) film at +2% strain: the element X changes", "Fluorite oxides with 2 Er on cation sites and 1 anion vacancy, in a cell of 32 formula units, as a (001) film at +2% strain: the host changes", "ZrO2 with 2 Er on cation sites and 1 anion vacancy, in a cell of 32 formula units, as a (001) film: the strain changes"], "method": "Plane-wave PAW DFT in our DFT code, at 0 K, in a neutral periodic cell of 32 formula units, Zr30Er2O63, with a smooth cutoff centred at 570 eV (510 in HSE06). Structures were searched with the learned potential PET-MAD, and relaxed on the forces of r²SCAN+rVV10. The cations are in one fixed quasi-random arrangement. Vacancies and guest anions are on the lowest sites that a search of each stress-free phase found. The search for the tetragonal phase leans against forms in which Hf and Zr lose their eighth bond, so such a form can lie lower. The film is a bulk cell with no surfaces, whose plane is held at this strain from the same composition's stress-free polar phase (positive is tensile). It can stretch and shear out of that plane. The other phases are clamped to that plane, each in the lowest of the orientations that fit it best. One that wasn't found may last in an orientation that fits less well. The 4f shell of Er is held in the core. Values in r²SCAN, PBEsol and LDA are each relaxed again in that functional, on its own lattice. Gaps are between the last filled and the first empty level on four k-points that include Γ, after a search for lower electronic states, and HSE06's are on the r²SCAN+rVV10 structures. Optical permittivities and Born charges are by perturbation theory, on k-points that our DFT code refines. The ions' harmonic response, the stiffness and the Berry phases are by finite differences on the k-point (¼, ¼, ¼).", "definitions": "Permittivities are relative and at fixed strain, stiffnesses are at fixed field, and piezoelectric constants are the proper ones. All are those of one domain, with no part from moving walls, hopping defects or a change of phase. Axes 1, 2 and 3 are x, y and z, which lie along or near each cell's a, b and c. In the polar phase a is the long axis, and c points along the polarisation as counted from the fluorite structure. The tetragonal phase has a cell like the fluorite's, and its fourfold axis is that of its largest shift, which is usually a. d33f is along the normal of the film, with the plane across it clamped. A mean is a third of the trace. Stiffnesses are the slopes of the stress in the strained state, and C13 is that of σ3. The effective polar frequency is that at which one vibration with all the Born charges' strength would give the ions' part of the permittivity. The shifts are means along axis 3, for a field or a strain along it, and linearity is tested only there. Coordinations are Hoppe's effective ones.", "known_errors": ["Mean errors of r²SCAN+rVV10 against measurements at room temperature, with marks that were set beforehand: monoclinic and polar fluorites' static permittivity, 17% on 4 values (mark 25%); bulk yttria-stabilised zirconia's static permittivity, 21% on 4 values (mark 20%) and 44% on 1 change with doping, which misses; doped tetragonal and cubic films' static permittivity, 41% on 6 values (mark 25%), which misses; yttria-stabilised zirconia's optical permittivity, 9% on 1 value (mark 10%).", "For HfO2 and its alloys alone, the sizes were off by these amounts: static permittivity −31 to +145% (8 values).", "For ZrO2 and its alloys alone, the sizes were off by these amounts: static permittivity −11 to +27% (6 values); optical permittivity +9% (1 value).", "Laboratories differ by up to about half on these permittivities. Stiffnesses, piezoelectric constants, strained films and uncompensated vacancies weren't checked against measurements.", "Against denser k-meshes, in one or two doped cells, the semilocal permittivities, stiffnesses and e33 moved by 0.2% at most, and the shears' e by under 2%, but the one k-point splits tetragonal HfO2's two equal principal values by up to 6%.", "In 16 polar cells VASP, along our DFT code's patterns of shifts, differed on average by 2.9% in the ions' part of ε33, 3.7% in e33 and 0.6% in C33.", "In 3 doped hafnias, the standard deviation between two or three quasi-random arrangements was 0 to 2% in the monoclinic phase's mean static permittivity, 1 to 5% in the polar one's, 18 to 39% in the tetragonal one's and 7 to 43% in e33.", "In 5 doped zirconias, the standard deviation between two or three quasi-random arrangements was 0 to 1% in the monoclinic phase's mean static permittivity, 1 to 10% in the polar one's, 2 to 7% in the tetragonal one's and 3 to 32% in e33."], "doubts": ["Some of these results are doubtful; see the notes after them."], "phases": {"polar orthorhombic (Pca2₁)": {"mean_static_permittivity": {"r²SCAN+rVV10": 27.5, "r²SCAN": 28.6, "PBEsol": 28.9, "LDA": 26.6}, "static_permittivity_normal_to_the_film": {"r²SCAN+rVV10": 29.7, "r²SCAN": 31.0, "PBEsol": 30.4, "LDA": 28.0}, "static_permittivity_11_22_33": {"r²SCAN+rVV10": [22.2, 30.5, 29.7], "r²SCAN": [22.5, 32.4, 31.0], "PBEsol": [23.7, 32.6, 30.4], "LDA": [22.4, 29.4, 28.0]}, "mean_optical_permittivity": {"r²SCAN+rVV10": 4.97, "r²SCAN": 4.93, "PBEsol": 5.42, "LDA": 5.41}, "e33_C_per_m2": {"r²SCAN+rVV10": -2.07, "r²SCAN": -1.95, "PBEsol": -1.97, "LDA": -2.12}, "e31_C_per_m2": {"r²SCAN+rVV10": -2.61, "r²SCAN": -3.08, "PBEsol": -2.5, "LDA": -1.81}, "e32_C_per_m2": {"r²SCAN+rVV10": -2.04, "r²SCAN": -2.11, "PBEsol": -1.94, "LDA": -1.74}, "e15_C_per_m2": {"r²SCAN+rVV10": -0.47, "r²SCAN": -0.56, "PBEsol": -0.49, "LDA": -0.35}, "e24_C_per_m2": {"r²SCAN+rVV10": 0.54, "r²SCAN": 0.5, "PBEsol": 0.58, "LDA": 0.61}, "d33f_pm_per_V": {"r²SCAN+rVV10": -6.15, "r²SCAN": -5.78, "PBEsol": -6.05, "LDA": -6.33}, "C11_C22_C33_GPa": {"r²SCAN+rVV10": [250, 348, 337], "r²SCAN": [209, 342, 339], "PBEsol": [246, 336, 325], "LDA": [303, 359, 334]}, "C23_C13_C12_GPa": {"r²SCAN+rVV10": [107, 75, 78], "r²SCAN": [105, 62, 60], "PBEsol": [106, 78, 80], "LDA": [115, 100, 107]}, "C44_C55_C66_GPa": {"r²SCAN+rVV10": [77, 60, 90], "r²SCAN": [74, 49, 83], "PBEsol": [72, 57, 86], "LDA": [78, 70, 98]}, "gap_eV": {"r²SCAN+rVV10": 3.71, "r²SCAN": 3.8, "PBEsol": 3.33, "LDA": 3.28, "HSE06": 4.82}, "lattice_constants_A": {"r²SCAN+rVV10": [5.385, 5.177, 5.05], "r²SCAN": [5.4, 5.188, 5.067], "PBEsol": [5.37, 5.166, 5.036], "LDA": [5.324, 5.131, 4.99]}, "what_explains_them_in_r²SCAN+rVV10": {"angles_deg": [89.7, 90.0, 90.0], "volume_per_cation_site_A3": 35.19, "density_g_per_cm3": 6.015, "by_element": {"Er": {"coordination": 6.3, "bond_A": 2.268, "bader_charge_e": 2.21, "mean_born_charge_e": 3.92, "shift_against_O_pm_per_MV_per_cm": 1.26, "shift_against_O_pm_per_percent_of_strain": -2.04}, "Zr": {"coordination": 6.5, "bond_A": 2.154, "bader_charge_e": 2.69, "mean_born_charge_e": 5.34, "shift_against_O_pm_per_MV_per_cm": 1.08, "shift_against_O_pm_per_percent_of_strain": -1.41}, "O": {"coordination": 3.3, "bond_A": 2.158, "bader_charge_e": -1.35, "mean_born_charge_e": -2.67}}, "mean_stress_in_the_plane_GPa": 7.7, "anions'_mean_polar_shift_A": 0.248, "vacancies'_and_guest_anions'_sites": [{"what": "anion vacancy", "bonded_sites": ["Er", "Zr", "Zr"], "nearest_dopant_A": 2.1}], "effective_polar_frequency_per_cm": 279, "ions'_part_of_the_permittivity_33": {"linear": 24.8, "between fields of ±1 MV/cm": 24.8}, "with_the_ions_clamped": {"e33_C_per_m2": 0.56, "C33_GPa": 397}, "ions'_part_of_e33_C_per_m2": {"linear": -2.63, "between strains of ±0.5%": -2.64}}}, "tetragonal (P4₂/nmc)": {"orientation": "It has its fourfold axis in the film's plane.", "mean_static_permittivity": {"r²SCAN+rVV10": 39.3, "r²SCAN": 32.8, "PBEsol": 33.4, "LDA": 41.5}, "static_permittivity_normal_to_the_film": {"r²SCAN+rVV10": 35.0, "r²SCAN": 32.6, "PBEsol": 32.8, "LDA": 36.7}, "static_permittivity's_principal_values": {"r²SCAN+rVV10": [18.5, 32.2, 67.3], "r²SCAN": [18.4, 31.6, 48.4], "PBEsol": [19.4, 32.1, 48.6], "LDA": [19.5, 31.9, 73.0]}, "mean_optical_permittivity": {"r²SCAN+rVV10": 4.85, "r²SCAN": 4.81, "PBEsol": 5.26, "LDA": 5.29}, "gap_eV": {"r²SCAN+rVV10": 4.47, "r²SCAN": 4.55, "PBEsol": 4.02, "LDA": 3.92, "HSE06": 5.59}, "lattice_constants_A": {"r²SCAN+rVV10": [5.385, 5.177, 5.096], "r²SCAN": [5.4, 5.188, 5.117], "PBEsol": [5.37, 5.166, 5.092], "LDA": [5.324, 5.131, 5.038]}, "share_of_Hf_and_Zr_with_eight_bonds_of_those_that_vacancies_allow": {"r²SCAN+rVV10": 0.15, "r²SCAN": 0.11, "PBEsol": 0.11, "LDA": 0.23}, "what_explains_them_in_r²SCAN+rVV10": {"angles_deg": [91.2, 86.4, 90.0], "volume_per_cation_site_A3": 35.43, "density_g_per_cm3": 5.974, "by_element": {"Er": {"coordination": 7.4, "bond_A": 2.329, "bader_charge_e": 2.24, "mean_born_charge_e": 3.96, "shift_against_O_pm_per_MV_per_cm": 0.87}, "Zr": {"coordination": 6.1, "bond_A": 2.132, "bader_charge_e": 2.68, "mean_born_charge_e": 5.3, "shift_against_O_pm_per_MV_per_cm": 1.45}, "O": {"coordination": 3.1, "bond_A": 2.141, "bader_charge_e": -1.35, "mean_born_charge_e": -2.65}}, "mean_stress_in_the_plane_GPa": 4.5, "anions'_mean_tetragonal_shift_along_a_b_c_A": [0.34, 0.01, 0.01], "vacancies'_and_guest_anions'_sites": [{"what": "anion vacancy", "bonded_sites": ["Zr", "Zr", "Zr", "Zr"], "nearest_dopant_A": 4.2}], "effective_polar_frequency_per_cm": 224, "ions'_part_of_the_permittivity_33": {"linear": 30.0, "between fields of ±1 MV/cm": 31.9}}}, "monoclinic (P2₁/c)": {"orientation": "It has its long axis (when stress-free) in the film's plane and its twofold axis in the film's plane.", "mean_static_permittivity": {"r²SCAN+rVV10": 19.2, "r²SCAN": 19.6, "PBEsol": 20.0, "LDA": 18.9}, "static_permittivity_normal_to_the_film": {"r²SCAN+rVV10": 21.4, "r²SCAN": 21.9, "PBEsol": 22.4, "LDA": 21.2}, "static_permittivity's_principal_values": {"r²SCAN+rVV10": [16.5, 19.5, 21.5], "r²SCAN": [17.0, 20.0, 21.9], "PBEsol": [17.3, 20.3, 22.5], "LDA": [16.3, 19.1, 21.2]}, "mean_optical_permittivity": {"r²SCAN+rVV10": 4.77, "r²SCAN": 4.75, "PBEsol": 5.18, "LDA": 5.17}, "gap_eV": {"r²SCAN+rVV10": 3.98, "r²SCAN": 4.06, "PBEsol": 3.57, "LDA": 3.49, "HSE06": 5.08}, "lattice_constants_A": {"r²SCAN+rVV10": [5.385, 5.177, 5.179], "r²SCAN": [5.4, 5.188, 5.191], "PBEsol": [5.37, 5.166, 5.172], "LDA": [5.324, 5.131, 5.133]}, "what_explains_them_in_r²SCAN+rVV10": {"angles_deg": [90.2, 99.4, 90.0], "volume_per_cation_site_A3": 35.6, "density_g_per_cm3": 5.946, "by_element": {"Er": {"coordination": 6.8, "bond_A": 2.263, "bader_charge_e": 2.21, "mean_born_charge_e": 3.89, "shift_against_O_pm_per_MV_per_cm": 0.56}, "Zr": {"coordination": 6.6, "bond_A": 2.137, "bader_charge_e": 2.68, "mean_born_charge_e": 5.26, "shift_against_O_pm_per_MV_per_cm": 0.65}, "O": {"coordination": 3.4, "bond_A": 2.144, "bader_charge_e": -1.35, "mean_born_charge_e": -2.63}}, "mean_stress_in_the_plane_GPa": 0.1, "vacancies'_and_guest_anions'_sites": [{"what": "anion vacancy", "bonded_sites": ["Zr", "Zr", "Zr"], "nearest_dopant_A": 3.6}], "effective_polar_frequency_per_cm": 346, "ions'_part_of_the_permittivity_33": {"linear": 16.5, "between fields of ±1 MV/cm": 16.5}}}}, "changes": {"from": "ZrO2 with Er on 6.25% of the cation sites and compensating vacancies on 1.56% of the O sites, as a (001) film at 0% biaxial strain", "the polar phase's static permittivity normal to the film": {"r²SCAN+rVV10": 1.7, "r²SCAN": 2.3, "PBEsol": 1.7, "LDA": 0.6, "methods_agree_on_the_sign": "yes"}, "the polar phase's e33, in C/m²": {"r²SCAN+rVV10": -0.58, "r²SCAN": -0.67, "PBEsol": -0.6, "LDA": -0.51, "methods_agree_on_the_sign": "yes"}, "the polar phase's d33 with its plane clamped, in pm/V": {"r²SCAN+rVV10": -2.11, "r²SCAN": -2.34, "PBEsol": -2.22, "LDA": -2.01, "methods_agree_on_the_sign": "yes"}, "the tetragonal phase's static permittivity normal to the film, with its fourfold axis in the film's plane": {"r²SCAN+rVV10": -24.2, "r²SCAN": -37.1, "PBEsol": -31.4, "LDA": -13.6, "methods_agree_on_the_sign": "yes"}}, "r²SCAN+rVV10_structure_of_the_polar_phase": {"cell_A": [[10.769, 0.0, 0.0], [0.0, 10.353, 0.0], [0.001, 0.047, 10.099]], "fractional_positions": {"Er": "0.9884 0.9950 0.9981; 0.7678 0.4825 0.7417", "Zr": "0.9861 0.9919 0.5013; 0.0164 0.7544 0.7497; 0.0173 0.7564 0.2493; 0.9854 0.4926 0.9994; 0.9854 0.4936 0.4969; 0.0150 0.2566 0.7514; 0.0155 0.2591 0.2493; 0.7664 0.9909 0.7467; 0.7669 0.9964 0.2550; 0.7416 0.7692 0.0196; 0.7365 0.7583 0.4997; 0.7641 0.4931 0.2489; 0.7355 0.2563 0.0006; 0.7346 0.2544 0.4967; 0.4851 0.9928 0.9977; 0.4840 0.9956 0.4968; 0.4979 0.7629 0.7421; 0.5130 0.7570 0.2495; 0.4867 0.4915 0.0036; 0.4884 0.4892 0.5044; 0.5148 0.2551 0.7510; 0.5142 0.2576 0.2492; 0.2593 0.9938 0.7500; 0.2645 0.9931 0.2476; 0.2356 0.7557 0.9992; 0.2341 0.7570 0.4985; 0.2659 0.4893 0.7504; 0.2663 0.4926 0.2523; 0.2335 0.2600 0.0039; 0.2338 0.2562 0.4997", "O": "0.8528 0.8524 0.8740; 0.8896 0.8575 0.6264; 0.8616 0.8614 0.3789; 0.8820 0.8542 0.1328; 0.9288 0.5972 0.8269; 0.8263 0.5974 0.5629; 0.9338 0.5917 0.3173; 0.8143 0.5923 0.0667; 0.8693 0.3469 0.8779; 0.8907 0.3558 0.6211; 0.8587 0.3607 0.3743; 0.8891 0.3646 0.1272; 0.9285 0.0905 0.8076; 0.8142 0.0876 0.5671; 0.9324 0.0950 0.3248; 0.8143 0.0982 0.0815; 0.6088 0.8585 0.8788; 0.6345 0.8869 0.6274; 0.6083 0.8875 0.3772; 0.6372 0.8984 0.1289; 0.5843 0.6427 0.6006; 0.6825 0.6585 0.3246; 0.5747 0.6549 0.0748; 0.6105 0.3889 0.8755; 0.6334 0.3777 0.6192; 0.6108 0.3921 0.3725; 0.6388 0.3888 0.1251; 0.6777 0.1475 0.8288; 0.5672 0.1512 0.5755; 0.6779 0.1564 0.3248; 0.5638 0.1576 0.0729; 0.3575 0.8601 0.8714; 0.3838 0.8616 0.6194; 0.3589 0.8592 0.3711; 0.3920 0.8593 0.1212; 0.4429 0.5954 0.8307; 0.3280 0.5997 0.5815; 0.4342 0.5960 0.3315; 0.3230 0.5953 0.0791; 0.3625 0.3596 0.8762; 0.3891 0.3593 0.6267; 0.3623 0.3608 0.3779; 0.3873 0.3592 0.1274; 0.4320 0.0881 0.8208; 0.3169 0.0944 0.5742; 0.4311 0.0939 0.3232; 0.3191 0.0915 0.0712; 0.1153 0.8822 0.8692; 0.1383 0.8907 0.6214; 0.1099 0.8899 0.3741; 0.1439 0.8852 0.1269; 0.1851 0.6506 0.8253; 0.0731 0.6540 0.5747; 0.1820 0.6543 0.3264; 0.0679 0.6579 0.0725; 0.1137 0.3909 0.8759; 0.1410 0.3906 0.6258; 0.1117 0.3896 0.3754; 0.1404 0.3983 0.1263; 0.1791 0.1543 0.8286; 0.0685 0.1565 0.5731; 0.1832 0.1564 0.3240; 0.0727 0.1692 0.0783"}}, "notes_on_the_results": {"doubts": ["In every method the tetragonal cell has distorted with the cell's own period, and only 11 to 23% of the Hf and Zr that could have eight bonds keep them. That can halve its permittivity."]}, "run_times": ["one phase's search with PET-MAD, and its r²SCAN+rVV10 relaxations in our DFT code, 6 runs (95 atoms): 466 to 1,562 s each on 8 vCPUs (AMD EPYC).", "one phase's r²SCAN+rVV10 relaxations in our DFT code as a clamped film, with starts and steps from PET-MAD, 3 runs (95 atoms): 119 to 263 s each on 8 vCPUs (AMD EPYC, Intel Xeon).", "r²SCAN+rVV10 relaxations and responses to fields and strains, for 3 phases, in our DFT code (95 atoms): 2,259 s on 16 vCPUs (AMD EPYC).", "the phases relaxed again in r²SCAN, in our DFT code, with steps from PET-MAD (95 atoms): 148 s on 8 vCPUs (AMD EPYC).", "r²SCAN relaxations and responses to fields and strains, for 3 phases, in our DFT code (95 atoms): 4,857 s on 16 vCPUs (Intel Xeon).", "the phases relaxed again in PBEsol, in our DFT code, with steps from PET-MAD (95 atoms): 121 s on 8 vCPUs (AMD EPYC).", "PBEsol relaxations and responses to fields and strains, for 3 phases, in our DFT code (95 atoms): 3,792 s on 16 vCPUs (Intel Xeon).", "the phases relaxed again in LDA, in our DFT code, with steps from PET-MAD (95 atoms): 168 s on 8 vCPUs (AMD EPYC).", "LDA relaxations and responses to fields and strains, for 3 phases, in our DFT code (95 atoms): 766 s on 16 vCPUs (AMD EPYC).", "HSE06 single points in our DFT code, with a search for lower electronic states (95 atoms): 26 s on one H100."]}